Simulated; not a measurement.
{"formula": "HgGeF6", "space_group": "R-3", "property": "Bader charges", "method": {"name": "r²SCAN, with Bader's analysis of the density", "program": "our DFT code", "known_error": "In our tests on over 100 crystals, our DFT code's and VASP's mean charges of an element differed by 0.01 e in the median, and by about 0.3 e at most, in perchlorates, where our DFT code's match a calculation with all the electrons."}, "notes": ["A Bader charge is not an oxidation state: in a salt it's usually smaller, and in an alloy it also counts how the atoms share the space.", "Our own script averages the atoms' charges, and gives any maximum of the density on a bond between two like atoms of a non-metal or metalloid to those atoms.", "The values leave out spin–orbit coupling.", "The remaining notes are on the crystal's structure and ground state.", "The gap of a halide in r²SCAN is typically 25 to 35% too narrow, by our tests."], "structure": {"cell": {"a": 5.103, "c": 14.248}, "sites": [["Hg", "3a", 0, 0, 0], ["Ge", "3b", 0, 0, 0.5], ["F", "18f", 0.017, 0.2965, 0.4269]], "relaxed_in": "r²SCAN", "starting_structure": "a calculated one, made by putting other elements into a structure from the Materials Project or the Crystallography Open Database and relaxing it with the learned potential PET-OMat"}, "values": {"mean_charges_e": {"Hg": 1.45, "Ge": 2.81, "F": -0.71}, "mean_basin_volumes_Å3": {"Hg": 18.0, "Ge": 5.4, "F": 13.9}}, "ground_state": {"method": "r²SCAN", "program": "our DFT code", "energy_above_hull_meV_per_atom": 0, "magnetic_order": "none"}, "run_times": {"this_property": ["Our DFT code, r²SCAN single point with Bader charges (8 atoms, 432 k-points): 7 s on 4 vCPUs (AMD EPYC)."]}}